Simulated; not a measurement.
{"formula": "BaEuCu2Te2F2", "space_group": "P4mm", "property": "magnetic ground state among collinear orders", "method": {"name": "r²SCAN", "program": "dft", "known_error": "On compounds whose moments are Eu's in our tests, it told rightly whether a magnet has a net moment or is an antiferromagnet in 40 of 65, gave a net moment to 25 of the 51 antiferromagnets, and gave moments to all 6 that have no magnetic order. Its competing phases and elements may have used any of our builds. Put on one zero, their energies agreed within 0.13 meV per atom in nine of ten, but about one magnetic run in fifty ended in another state."}, "notes": ["The moments are spins alone, and a site's is that within a sphere whose radius is about 0.4 of its atom's shortest bond.", "The values with spin–orbit coupling rest on a further run, with no atom moved and the spins started along c. All the others leave it out.", "r²SCAN can make the volume of a compound of divalent Eu 5% too small.", "r²SCAN puts europium's filled 4f states too high, so the real gap may be much wider than r²SCAN's.", "With spin–orbit coupling a gap in r²SCAN is usually too narrow, so it needn't be nearer the real one than the gap without."], "caution": "Some of these results are doubtful; see the notes after them.", "values": {"magnetic_order": "antiferromagnetic", "kind_of_order_is_decided_in_this_method": false, "net_moment_μB_per_formula_unit": 0.0, "site_moments_μB": {"Eu": [6.77, -6.77]}, "with_spin_orbit": {"sizes_of_spin_moments_μB": {"Eu": 6.74}}, "without_it_on_the_same_k_points": {"sizes_of_spin_moments_μB": {"Eu": 6.77}}, "list_of_orders": [{"order": "the ground state's order (spins opposed in all of the Eu–Eu pairs at 4.31 Å and none at 9.31 Å)", "energy_meV_per_magnetic_atom": -0.6}, {"order": "spins opposed in all of the Eu–Eu pairs at 4.31 Å and all at 9.31 Å", "energy_meV_per_magnetic_atom": -0.6}, {"order": "parallel spins", "energy_meV_per_magnetic_atom": 0}, {"order": "spins opposed in none of the Eu–Eu pairs at 4.31 Å and all at 9.31 Å", "energy_meV_per_magnetic_atom": 0.2}]}, "structure": {"cell": {"a": 4.31, "c": 9.307}, "sites": [["Ba", "1a", 0, 0, 0], ["Eu", "1b", 0.5, 0.5, 0.3079], ["Cu", "2c", 0.5, 0, 0.6419], ["Te", "1a", 0, 0, 0.4751], ["Te", "1b", 0.5, 0.5, 0.8103], ["F", "2c", 0.5, 0, 0.1651]], "relaxed_in": "r²SCAN", "starting_structure": "a calculated one from the Open Quantum Materials Database"}, "ground_state": {"method": "r²SCAN", "program": "dft", "energy_above_hull_meV_per_atom": 42}, "notes_on_the_results": {"notes": ["By their coarse meshes of k-points, the list's energies can be several meV off.", "The lowest orders that were compared lie within 1 meV per magnetic atom of each other, so in this method the crystal would order only below about 10 K, if at all, unless other pairs of spins couple more strongly.", "Going by its formulas, the lowest mixture of competing phases holds more trivalent Eu than the crystal does. r²SCAN binds that ion too weakly, and so puts the crystal too low against that mixture.", "The magnetic order is undecided, since the lowest states are too close to rank with confidence. One of them has a net moment of 7.0 μB per formula unit, and the values are for another. Spins are opposed in all of the Eu–Eu pairs at 4.31 Å and in none at 6.10 Å. The spins form alternating (110) layers, 3.0 Å apart.", "This is the lowest state found from six collinear starts. The list's distances and energies, per Eu, are from rougher runs with fewer k-points, on the structure relaxed from parallel spins. With the full k-points, and relaxed only where that promised a gain, this state lies 0.6 meV per Eu below parallel spins. Relaxing this order promised next to no gain, so its structure is the one to which the parallel start relaxed. In the rougher runs, an opposed order at −0.6 meV per Eu has a gap in r²SCAN that is 0.05 eV wider than parallel spins'. The list leaves out further states, from +0.2 up."]}}